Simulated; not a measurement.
{"film": "amorphous In–Ga–Zn oxide (In:Ga:Zn = 3:1:1)", "defect": "one added H", "method": "Plane-wave PAW DFT in VASP 6.6.1, with the potentials In_d, Ga_d_GW, Zn, O and H, at 450 eV, in a periodic amorphous cell of about 72 metal atoms, made self-consistent at the one k-point (¼, ¼, ¼). Each run begins with a rough one in PBEsol, which in a charged cell gives a BRMIX warning, as it starts from neutral atoms. Every run is a single point at a structure that r²SCAN relaxed in our DFT code, in a cell that a learned potential had quenched. A defect's structure is a minimum from a search about one site. It needn't be the lowest there, nor its charge the stable one. The cell has one defect for about 100 O, and a uniform background cancels any charge. Its O are matched to the perfect film's by the least movement, which also names any vacant site, and a distance from the defect is from the nearest of that site and its H. r²SCAN and LAK are meta-GGAs, and HSE06 is a screened hybrid. A shift is a core electron's binding energy, as XPS sees it, less its element's mean in the perfect cell. An initial-state shift has no hole, and is that of the depth of r²SCAN's 1s level, for the metals too. A shift with the hole comes from the cost in total energy of taking an electron from one atom's O 1s, In 3d, Ga 2p or Zn 2p shell and out of the cell, while the valence electrons relax, without spin, and the atoms and the other core electrons are held. That cost less the 1s level's depth is set against its mean over eight O, or two atoms of that metal, drawn at random from the perfect cell, and the difference is added to the initial-state shift. A defect's cell is aligned with the perfect one on the levels of the half of the atoms that lie furthest from the defect. The atoms described are any hydroxyl's O, the nearest metal to any H on metal and, where electrons are trapped, the nearby metal or pair of metals whose spheres gain most s electrons in r²SCAN. Beside an H, those must also match the metals that hold the electrons in our DFT code. If that leaves no O or no metal, the most changed one is added, which is that within 4 Å whose 1s level the defect moves most, up or down. In, Ga and Zn count as bonded to O within 2.65, 2.35 and 2.5 Å, and to H within 2.45, 2.2 and 2.25, and H to O within 1.3.", "film's_making": "The film is modelled by 8 cubic, periodic and stoichiometric cells of 168 atoms, with no surface and no hydrogen of their own. A learned potential cooled each from a melt, at 10 K/ps from 1,900 to 700 K, at no pressure. r²SCAN relaxed the cells to zero pressure, though a cube keeps a shear stress of about 1 GPa, and aged them: it put a vacancy (neutral, and +2) or a proton at each O, or a hydride beside each metal atom, relaxed, undid that and relaxed again, and kept any form that was over 0.04 eV lower with no O–O or metal–metal bond. A wider search can still find lower ones. A sputtered or ALD film isn't made so, and its structure may differ.", "known_errors": "An initial-state shift can have the wrong sign beside a defect: in our first 450 or so defects, r²SCAN's hole added 0.4 to 1.0 eV at a hydroxyl, and took 0.3 to 1.0 eV from a metal with trapped electrons, 0.2 ± 0.1 from a hydride's metal and 0.1 ± 0.2 from an O beside a vacancy. Beside a charged defect that was alone, with no free carriers, the shifts would be roughly 0.2 eV higher for each positive charge and lower for each negative one, which can be 100% of them, and that isn't added. The few drawn atoms leave the zero of the shifts with a hole unsure by about 0.04 eV, or 8% of a shift of 0.5 eV. In five defects' cells, a cutoff of 600 eV or four k-points moved r²SCAN's shifts by at most 0.01 eV, or 2% of their mean size. Between gases, such shifts were within about 5% of those of PySCF with all electrons, though each metal had only two or three gases. No larger cell was tried, and no second code has repeated a film.", "lab_check": "Against hydroxyls' measured O 1s shifts in eight crystalline hydroxides and oxyhydroxides, r²SCAN's were 14% (0.16 eV) off on average, mostly too small, which passes our bar of 25%. LAK's and HSE06's were 12% off. In amorphous InGaZnO₄, ZnGa₂O₄ and ZnAl₂O₄, seven separations of O 1s from a metal's line, less the same in that metal's own oxide, were 92% (0.23 eV) off in r²SCAN, which misses that bar, though the sources themselves scatter by 0.1 to 0.3 eV. The shifts of metal–metal bonds in GaSe and InSe had the right sign and were 33% too small, but are too few for a test. No shift at a vacancy or a hydride was checked.", "series": "XPS shifts: added H atoms in amorphous In–Ga–Zn oxide (In:Ga:Zn = 3:1:1)", "cell": {"name": "cell 7, site 124", "atoms_with_no_defect": "In42 Ga14 Zn14 O98", "side_Å": 12.91, "film's_density_g/cm³": 6.27}, "charge": "−1", "hydrogen_is": "H on metal", "atoms_within_4_Å_of_the_defect_or_described_below,_by_their_numbers_in_this_cell,_xyz_in_Å": "H 168: 0.00 0.00 0.00; Zn 56: 0.65 0.94 -1.17; Ga 52: 0.67 -0.35 1.63; O 121: 0.12 1.43 2.01; O 129: 0.44 -2.22 1.05; O 93: 1.82 -1.26 -1.66; O 124: -0.27 2.73 -1.00; O 88: -2.51 -1.51 0.01; O 75: 2.60 -0.21 1.49; In 28: -1.10 2.70 0.92; O 128: 2.65 1.38 -0.97; O 119: 0.16 0.71 -3.07; O 72: -2.68 1.69 -0.35; In 12: -3.01 -0.14 -1.42; In 16: -1.16 -3.14 0.08; O 122: 0.34 -0.90 3.42; In 24: 3.47 -0.64 -0.51; Ga 42: 1.35 -0.74 -3.42; O 81: -0.25 -3.31 -1.77; O 102: -2.46 -0.53 2.84; Zn 66: -1.98 2.74 -2.09; Zn 68: 2.58 3.03 0.21", "about_this_form": ["This form came from a search for H on metal, which usually isn't the lowest at this charge: in r²SCAN a hydroxyl beside a metal–metal bond is often lower."], "atoms": [{"line": "O 1s of atom 121", "is": "the most changed O within 4 Å", "neighbours_(and_how_many_O_each_metal_has)": "Ga at 1.90 Å (4 O), In at 2.08 Å (5 O), In at 2.19 Å (6 O)", "from_the_defect_Å": 2.47, "in_the_perfect_film": "Ga at 1.82 Å (4 O), Zn at 1.97 Å (4 O), In at 2.11 Å (5 O)", "moved_from_there_Å": 1.33, "initial-state_shift_in_r²SCAN_eV": -0.57, "of_which_the_change_from_the_perfect_film_eV": -0.58, "shift_with_the_hole_eV": {"r²SCAN": -0.63, "LAK": -0.63, "HSE06": -0.64}}, {"line": "Zn 2p of atom 56", "is": "the nearest metal to an H on metal", "neighbours": "O at 1.98, 2.02 and 2.05 Å; H at 1.63 Å; nearest metal Ga at 2.90 Å", "from_the_defect_Å": 1.63, "in_the_perfect_film": "O at 1.91, 1.97, 2.05 and 2.06 Å; nearest metal Ga at 2.92 Å", "moved_from_there_Å": 0.12, "initial-state_shift_in_r²SCAN_eV": 0.39, "of_which_the_change_from_the_perfect_film_eV": 0.61, "shift_with_the_hole_eV": {"r²SCAN": 0.06, "LAK": 0.01, "HSE06": 0.04}}], "other_atoms_within_4_Å": {"columns": "the atom (and its neighbours), its distance from the defect in Å, its initial-state shift in r²SCAN, and the change in that from the perfect film, in eV", "rows": ["Ga 52 (4 O and 1 H, was 4 O) 1.79 0.05 0.08", "O 129 (In2Ga) 2.49 -0.23 -0.29", "O 93 (In2Ga) 2.77 -0.52 0.16", "O 124 (In2Zn2) 2.92 0.05 0.20", "O 88 (In2Ga) 2.93 0.14 -0.08", "O 75 (InGa2, was In2Ga2) 3.00 0.28 -0.33", "In 28 (5 O) 3.06 0.14 -0.24", "O 128 (InGaZn2) 3.14 0.37 -0.02", "O 119 (InGa2Zn, was InGaZn) 3.15 -0.10 0.42", "O 72 (In2Zn2) 3.19 0.23 0.06", "In 12 (5 O) 3.33 0.19 0.13", "In 16 (5 O) 3.35 -0.14 -0.11", "O 122 (InGa2) 3.56 -0.38 -0.04", "In 24 (6 O) 3.57 0.18 0.00", "Ga 42 (5 O) 3.75 -0.35 -0.10", "O 81 (In3) 3.76 -0.61 -0.02", "O 102 (InGa2) 3.79 -0.02 -0.04", "Zn 66 (5 O, was 4 O) 3.97 -0.19 0.10", "Zn 68 (4 O) 3.99 0.44 -0.09"]}, "initial-state_shifts_in_r²SCAN_of_the_cell's_98_O": {"mean_change_from_the_perfect_film_of_the_12_within_4_Å_eV": -0.05, "greatest_eV": {"here": 0.69, "at_the_same_sites_in_the_perfect_film": 0.7}, "number_over_+0.8_eV": {"here": 0, "at_the_same_sites_in_the_perfect_film": 0}}, "rough_addition_to_the_shifts_beside_the_defect_if_it_were_alone,_with_no_background_or_free_carriers,_as_a_point_charge_in_the_film's_calculated_static_permittivity_eV": -0.19, "mean_seconds_for_one_hole_on_16_vCPUs,_with_the_last_two_starting_from_r²SCAN's_orbitals": {"the start in PBEsol": 268, "r²SCAN": 532, "LAK": 852, "HSE06": 2972}, "run_times": ["r²SCAN ground state, with core levels and field gradients, in VASP, 2 runs (168 to 169 atoms): 625 to 1,278 s each on 16 vCPUs (AMD EPYC, Intel Xeon).", "single points with a core hole in r²SCAN, then LAK, then HSE06, in VASP, 2 runs (169 atoms): 4,130 to 5,118 s each on 16 vCPUs (AMD EPYC, Intel Xeon).", "LAK ground state, with core levels and field gradients, in VASP (169 atoms): 888 s on 16 vCPUs (Intel Xeon).", "HSE06 ground state, with core levels and field gradients, in VASP (169 atoms): 3,279 s on 16 vCPUs (AMD EPYC)."]}